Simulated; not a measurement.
{"formula": "AgInTeSe", "space_group": "Cc", "property": "point defect", "of": {"defect": "Sn on In's site"}, "method": {"name": "DD-RSH-CAM supercell at one k-point, with the atoms held where r²SCAN+rVV10 left them after a search in PBEsol, and corrected for its size", "program": "VASP 6.6.1, with our DFT code for the band gap and the permittivities, and pydefect 0.10.1 for the correction", "known_error": "Seventeen donors' levels were 0.19 eV from measured ones on average, but the six deeper than 0.1 eV were 0.4 off and the worst 1.7."}, "notes": ["Those differ slightly, which adds to the error of any difference between the runs, and can by itself fail a check.", "Charges from +1 to −1 were calculated, in a supercell of 48 atoms whose images lie 11.7 Å apart. There, at one mean-value k-point, away from Γ, VASP relaxed eleven defect structures with PBEsol, and then, with r²SCAN+rVV10, the best at each charge that the defect held. A relaxation stops, often at its first step in the second functional, once it is predicted to gain under 4 meV more in the first or 8 meV in the second, and that gain is counted. One that runs out of steps may have up to 50 meV left. The size correction (after Kumagai and Oba) uses a static permittivity of 10.3 to 11.2 by axis, from our DFT code's perturbation theory with r²SCAN. That functional gives this crystal a direct gap of only 0.48 eV, so the permittivity is a rough one, from a coarse k-mesh that avoids the points of high symmetry.", "Only the nearest neighbours are listed, so longer bonds may be left out.", "The remaining notes are on the crystal's structure and ground state.", "r²SCAN+rVV10 puts Cu's and Ag's filled d levels too high, so such a compound's gap is typically 0.6 to 1.1 eV too narrow, and can close.", "With spin–orbit coupling a gap in r²SCAN+rVV10 is usually too narrow, so it needn't be nearer the real one than the gap without."], "values": {"host_band_gap_eV": 1.22, "stable_charges": [1, 0], "transition_levels": [{"charges": "+1/0", "above_valence_band_eV": 1.21, "below_conduction_band_eV": 0.01}]}, "structure": {"cell": {"a": 8.888, "b": 8.899, "c": 7.527, "beta": 125.23}, "sites": [["Ag", "4a", 0, 0.1396, 0], ["In", "4a", 0.0198, 0.383, 0.4984], ["Te", "4a", 0.135, 0.1214, 0.7482], ["Se", "4a", 0.1362, 0.3796, 0.2495]], "relaxed_in": "r²SCAN+rVV10", "starting_structure": "a calculated one from the Open Quantum Materials Database"}, "ground_state": {"method": "r²SCAN+rVV10", "program": "our DFT code", "energy_above_hull_meV_per_atom": 7, "magnetic_order": "none"}, "notes_on_the_results": {"notes": ["VASP then ran DD-RSH-CAM on three of the defect's structures and on the perfect cell, with the atoms held. Those are the states that were stable in r²SCAN or might become so, and the hybrid hasn't tested any other charge. The valence-band top is the perfect cell's highest level, moved by r²SCAN's step from its k-point to the true top, and the gap of 1.2 eV is DD-RSH-CAM's by our DFT code. These values leave out spin–orbit coupling, which narrows the ground state's gap by 0.10 eV. DD-RSH-CAM's share of exact exchange falls from 100% at short range to 11% at long range, which is the inverse of the crystal's electronic permittivity, and is half way between at 0.4 Å.", "As the Fermi level rises through the gap, the defect's charge goes from +1 to 0. (+1/0) lies 1.21 eV above the valence-band top and 0.01 eV below the conduction-band bottom. No negative state was found to be stable in the gap (though the crossing (0/−1) lies only 0.14 eV inside the conduction band).", "Counting from the valence-band top, the study from r²SCAN+rVV10's energies, in HSE06's gap of 0.9 eV, has (+1/0) at 0.90 eV. That puts (+1/0) 0.02 eV below HSE06's conduction-band bottom.", "At a charge of +1, it has 2 Se at 2.60 Å and 2 Te at 2.78 Å, where In had 2 Se at 2.61 Å and 2 Te at 2.79 Å. At a charge of 0, with one unpaired electron and 83% of the atoms' spin on one Sn, two Te and two Se, it has 2 Se at 2.70 Å and 2 Te at 2.89 Å, where In had 2 Se at 2.61 Å and 2 Te at 2.79 Å."]}, "run_times": {"this_property": ["Our DFT code, r²SCAN DFPT permittivity and Born charges with their ground state (8 atoms, 180 k-points, further k-points of its own for the field's response): 4.6 min on 16 vCPUs (AMD EPYC).", "Our DFT code, RPA@r²SCAN dielectric matrix at one q-point with its ground state (8 atoms, 2 k-points, 1,014 empty bands, 150 eV screening cutoff): 20 s on 16 vCPUs (Intel Xeon).", "Our DFT code, DD-RSH-CAM single point (8 atoms, 75 k-points): 2.1 min on 16 vCPUs (AMD EPYC).", "Our DFT code, DD-RSH-CAM's screened stand-in single point with band energies (8 atoms, 75 k-points, bands at 1 k-point): 3.1 min on 16 vCPUs (AMD EPYC).", "Our DFT code, r²SCAN single point, 2 runs (8 atoms): 12 s (36 k-points) and 30 s (180 k-points) on 4 vCPUs (AMD EPYC).", "Our DFT code, r²SCAN single point with band energies (8 atoms, 100 k-points, bands at 146 k-points): 18 s on 16 vCPUs (AMD EPYC).", "Our DFT code, r²SCAN single point with band energies (8 atoms, 100 k-points, bands at 5 k-points): 19 s on 4 vCPUs (AMD EPYC).", "Our DFT code, HSE06 single point with band energies (8 atoms, 75 k-points, bands at 1 k-point): 2.7 min on 16 vCPUs (AMD EPYC).", "Our DFT code, HSE06 single point (8 atoms, 75 k-points): 2.3 min on 16 vCPUs (AMD EPYC).", "Our DFT code, r²SCAN single point with band energies (8 atoms, 75 k-points, bands at 4 k-points): 14 s on 4 vCPUs (AMD EPYC).", "Our DFT code, r²SCAN DFPT permittivity and Born charges with their ground state (8 atoms, 32 k-points): 2.3 min on 16 vCPUs (AMD EPYC).", "Our DFT code, r²SCAN DFPT Γ-point phonons with their ground state (8 atoms, 32 k-points): 12 min on 16 vCPUs (AMD EPYC).", "pydefect, finite-size charge corrections, 18 runs: 2 s each on 4 vCPUs (AMD EPYC), summing to 36 s.", "Its runs, timed or not, include those on the perfect crystal, and the semilocal search for the defect's structures."]}}